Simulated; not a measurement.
{"formula": "WMoO6", "space_group": "R3m", "property": "spontaneous polarisation and its reversal", "method": {"name": "r²SCAN, by the Berry phase along a path from a relaxed non-polar structure, at 0 K", "program": "The DFT code, with our own scripts for that structure, the path, the branch and the barrier", "known_error": "In our tests on 22 ferroelectric phases, the polarisation at 0 K was typically 28% from the one measured at finite temperature and usually too high, by half or more in all five with barriers under 5 meV per atom. At worst it was 6.6 times the measured one in SrBi₂Ta₂O₉ and 3.5 times in Sn₂P₂S₆, or 1.9 and 2.3 times other published values, which we took up only after seeing those misses. No measurement tests the barrier or the field."}, "notes": ["The polarisation is the change from the reference, a non-polar structure halfway to the reversed crystal, on the one branch that the Berry phase follows over 5 points of a path from there to the crystal, which are interpolated and not relaxed. It is the charge that this route carries, and one that moves other atoms, or turns whole molecules, can give another size or the opposite sign.", "The reference was relaxed with its symmetry held, and is given with its own axes, origin and order of sites.", "The shifts of the crystal's sites run from the reference to the crystal, and are measured from the mean of the O atoms.", "The reference is the top of the path. Another route could be easier.", "The ideal field comes from the path's steepest slope of the energy against the polarisation, with the whole crystal turning over at once. Real crystals switch at far lower fields, by moving the walls between domains, if they don't break down first.", "References were sought only in the crystal's primitive cell. An antipolar order that needs a larger cell wasn't tried, and could lie far lower, even below the crystal.", "The values leave out spin–orbit coupling.", "The remaining notes are on the crystal's structure and ground state.", "The gap in r²SCAN is typically 20 to 30% too narrow, by our tests."], "caution": "Some of these results are doubtful; see the notes after them.", "structure": {"cell": {"a": 5.403, "c": 13.37}, "sites": [["W", "3a", 0, 0, 0], ["Mo", "3a", 0, 0, 0.4995], ["O", "9b", 0.1656, 0.8344, 0.6045], ["O", "9b", 0.1663, 0.8337, 0.1048]], "relaxed_in": "r²SCAN", "starting_structure": "a calculated one from the Alexandria database"}, "values": {"spontaneous_polarisation_μC_per_cm2": 83.1, "switching_barrier_upper_bound_meV_per_atom": 60.1, "polar_well_depth_upper_bound_meV_per_atom": 60.1, "ideal_switching_field_upper_bound_MV_per_cm": 13.1, "its_components_along_the_axes_μC_per_cm2": {"c": -83.1}, "quanta_between_branches_μC_per_cm2": {"c": 190}, "shifts_along_the_polarisation_Å": {"W": 0.28, "Mo": 0.29, "O1": 0.0, "O2": 0.0}, "reference_band_gap_eV": 0.51, "reference_energy_above_the_crystal_meV_per_atom": 60.1, "reference_structure": {"space_group": "Fm-3m", "cell": {"a": 7.586}, "sites": [["W", "4a", 0, 0, 0], ["Mo", "4b", 0.5, 0.5, 0.5], ["O", "24e", 0.2503, 0, 0]]}}, "ground_state": {"method": "r²SCAN", "program": "dft", "energy_above_hull_meV_per_atom": 23, "magnetic_order": "none"}, "notes_on_the_results": {"notes": ["The path has a gap at every point that was calculated.", "The search went on to far references, which take a large shear, or a shift of over 1.2 Å for some atom or 0.56 Å as a root mean square, but any that DFT was given couldn't be relaxed, or changed too far as it relaxed.", "The remaining notes are on the crystal's structure and ground state.", "Another structure of this formula, one from our own calculations in space group Pmn2_1, lies 19 meV per atom below the crystal."]}, "run_times": {"this_property": ["r²SCAN relaxation, 3 runs (8 atoms): from 10 s (6×6×6 k-mesh, 4 steps) to 32 s (72 k-points, 17 steps) on 4 vCPUs (Intel Xeon), summing to 54 s.", "r²SCAN relaxation, 5 runs (8 atoms): from 15 s (960 k-points, 9 steps) to 48 s (1,080 k-points, 10 steps) on 16 vCPUs, summing to 2.4 min.", "r²SCAN single point (8 atoms, 7×7×7 k-mesh): 7 s on 4 vCPUs (Intel Xeon).", "r²SCAN single point with band energies, 2 runs (8 atoms, 6×6×6 k-mesh): 6 s (bands at 2 k-points) and 9 s (bands at 45 k-points) on 4 vCPUs (Intel Xeon).", "r²SCAN single point with Berry-phase polarisation, 5 runs (8 atoms, 10×10×10 k-mesh): 17 to 40 s each on 4 vCPUs (Intel Xeon), summing to 2.4 min.", "The learned potential PET-OMat, screening of polarisation-switching paths (8 atoms, 2 paths): 16 s on 4 vCPUs (AMD EPYC).", "Together these used 54 vCPU-minutes."]}}